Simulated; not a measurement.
{"formula": "Sc2FeAl3", "space_group": "R-3m", "property": "magnetocrystalline anisotropy and orbital moments", "method": {"name": "r²SCAN with spin–orbit coupling, in the projected form, by second variation, summed by tetrahedra", "program": "dft", "known_error": "On 20 ferromagnetic metals in our tests, given their measured structures and orders, it had the measured easy direction for 16 and the anisotropy constant within a factor of two for 10, but another order can reverse its sign. r²SCAN has no unique form for spins that can tilt. On 60 random magnets with small cells, in the DFT code but with smearing, older PAW data and coarser k-meshes, the spin–orbit part in its multicollinear form, which we trust less, differed from the projected form's by a median of 21%, and had the other sign for 6. In the projected form, second variation came within 10% of self-consistent runs for 56 of the 58 of those that had both."}, "notes": ["The anisotropy is for 0 K, and includes the dipolar energy. We haven't tested the orbital moments against measurements.", "The remaining notes are on the crystal's structure and ground state.", "r²SCAN puts the magnetic metals Cr, Fe and Co too low in energy beside many of their compounds, so one that has been made can seem unstable, most of all where that element is among its competing phases.", "r²SCAN can give a metal moments that are too large, or that the real one lacks, and can choose the wrong order."], "caution": "The crystal's structure or ground state is in some doubt; see the notes after the results.", "values": {"anisotropy_constant_MJ_per_m3": -0.26, "anisotropy_energy_meV_per_magnetic_atom": -0.17, "easy_plane_at_right_angles_to": "c", "direction_is_clear_of_the_k_point_error": true, "field_that_turns_it_out_of_the_plane_T": 2.0, "spin_magnetisation_T": 0.33, "orbital_moments_μB": {"spins along c": {"Sc": 0.001, "Fe": 0.065}, "spins along a": {"Sc": -0.002, "Fe": 0.062}}}, "structure": {"cell": {"a": 5.324, "c": 12.56}, "sites": [["Sc", "6c", 0, 0, 0.3734], ["Fe", "3a", 0, 0, 0], ["Al", "9d", 0.5, 0, 0.5]], "relaxed_in": "r²SCAN", "starting_structure": "a calculated one from the Alexandria database"}, "ground_state": {"method": "r²SCAN", "program": "dft", "energy_above_hull_meV_per_atom": 7, "magnetic_order": "ferromagnetic"}, "notes_on_the_results": {"notes": ["Spin–orbit coupling is added to the collinear state by second variation. In r²SCAN the spin moments within atomic spheres are Sc 0.12, Fe 2.64 μB.", "The spins lie in the plane at right angles to c. Along c they cost 0.166 meV per magnetic atom more, so K = −0.258 MJ/m³, to within about 0.012 from the k-points and how they are summed.", "In meV per magnetic atom, the energy along a less that along c is made of −0.156 from spin–orbit coupling in second variation with smearing, −0.007 from removing the smearing and −0.003 from the dipolar fields between the atoms (without a sample's shape). Half the change in each element's spin–orbit energy is Sc −0.027, Fe −0.112, Al −0.017. That splits what two elements cause together equally between them, and would add up to the first part if second order were exact.", "Orbital moments are means over a site's atoms, projected on orthogonalised (Löwdin) atomic orbitals, in second variation, and positive where parallel to the atom's spin.", "As a magnet it has no easy axis, and so no magnetic hardness.", "The dipolar part is summed over the spin density of the run without spin–orbit coupling. It leaves out each atom's field on itself, taking an atom to be all the points that lie nearest to it. With touching spheres as the atoms, it would be −0.004 meV per magnetic atom, in place of −0.003.", "In its projected form, r²SCAN sees the spin density only along the direction that is being tested, so a tilt of the spins away from that direction has no exchange field.", "The finest k-mesh has 2,744 points. The directions' energies are summed on it by tetrahedra, which have no smearing but converge more slowly with the k-mesh. The density, the spin and orbital moments and the elements' shares have a Gaussian smearing of 0.1 eV. The PAW data and the cutoff, of 561 eV, are the defaults of the DFT code.", "The remaining notes are on the crystal's structure and ground state.", "The crystal lies 7 meV per atom above another structure of this formula, one built by analogy with a form of Sc₂RuAl₃, in space group P6_3/mmc."]}, "run_times": {"this_property": ["r²SCAN single point (6 atoms, 7×7×7 k-mesh, spin-polarised): 17 s on 4 vCPUs (Intel Xeon).", "NumPy and SciPy, dipolar sum over the spin density: 4 s on 4 vCPUs (Intel Xeon).", "r²SCAN single point with force-theorem magnetic anisotropy, continued from the converged state (6 atoms, 7×7×7 k-mesh, 14×14×14 k-mesh for the non-self-consistent bands, spin-polarised): 86 s on 4 vCPUs (Intel Xeon).", "Together these used 7.1 vCPU-minutes."]}}